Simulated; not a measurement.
{"material": "amorphous SiO₂/largely crystalline HfO₂ with an oxide layer of 75% Li and 25% Na", "family": "dipole layers between amorphous silica and largely crystalline hafnia", "design": {"dopant": "Li", "codopant": "Na", "share": 25}, "added_cations_1e14_per_cm2": {"Li": 5.44, "Na": 1.81}, "method": "Learned potentials made this structure. NEP89 quenched the two films, and PET-MAD relaxed them, and then, with every mass set to 25 u, melted the middle of the stack at 5000 K, held it at 3200 K for 4.5 ps, cooled it to 1400 K in 9 ps and then to 100 K, and relaxed it. r²SCAN at 500 eV (PAW, Γ point, dipole correction) then relaxed it for up to 12 steps, towards 0.12 eV/Å. Atoms tagged 0 stayed where the potentials put them, and those tagged 2 moved as one body. The undoped stacks' and crystalline oxides' values were calculated beforehand in the DFT code, with the same PAW files. A threshold shift is the vacuum step of a blank, which is the same stack with a layer of HfO₂, less this stack's.", "check_against_measurements": "This method missed its check: for six elements, differences between mean shifts were 0.32 V off, where 0.25 was allowed and predicting no change gives 0.44. That supports a large change's direction, and not its size. The other quantities are unchecked. No measured shift was compared for Li. No measured shift was compared for Na.", "limits": "There is no silicon channel, gate metal or fixed charge, and the layer was put at the interface by hand. The potentials have no explicit long-range electrostatics. PET-MAD's energies favour large dipoles more than r²SCAN's do, so it probably exaggerates differences between layers. The slab's free faces can set its gap. The melt's height is fixed by an assumed volume for each oxide, which the added thickness mostly repeats.", "note": "This is one small glass. Its step scatters from glass to glass by 0.6 to 1.2 V, depending on the layer, so only the mean of many is a prediction. A state's shares are as the DFT code divides it among the atoms, and another division would give other shares.", "zero_of_the_shifts": "The blank only adds HfO₂ to HfO₂, which should shift nothing, yet its vacuum step lies 0.26 ± 0.05 V from that of the stack with no layer, for an unknown cause. So the zero of these shifts is unsure by about that much, and those from the blank were mostly more negative than the measured ones.", "threshold_shift_of_all_cells_V": {"mean": -1.028, "standard_error": 0.078, "cells": 127, "mean_from_the_stack_with_no_layer": -0.762}, "r2SCAN": {"vacuum_step_hafnia_less_silica_eV": -0.439, "slab_gap_eV": 4.035, "highest_filled_state_shares": {"O": 0.94, "Si": 0.01, "Hf": 0.05, "Na": 0.0, "Li": 0.0}, "lowest_empty_state_shares": {"O": 0.53, "Si": 0.08, "Hf": 0.22, "Na": 0.1, "Li": 0.07}, "threshold_shift_V": -0.984, "largest_force_left_eV_per_angstrom": 0.101, "dopants": {"Li": {"effective_coordination_number": 2.99, "oxygen_bond_angstrom": 1.962, "share_of_its_oxygens_on_Si": 0.42, "share_of_its_oxygens_on_Hf": 0.68}, "Na": {"effective_coordination_number": 3.97, "oxygen_bond_angstrom": 2.496, "share_of_its_oxygens_on_Si": 0.75, "share_of_its_oxygens_on_Hf": 0.25}}, "Si_O_Si_bridges": 43, "oxygens_on_one_Si": 10, "O_O_bonds": 0}, "structure_from_the_learned_potentials": {"cell_angstrom": [10.5, 10.5, 28.0], "elements": "O O Si O O O O O O Si Si O Si Si Si O O O Si O O O Si O O O Si Si O O Si O O O Si O Si O O Si O O O O O Si O Si O Si Si O O Si Si Si O O O O O Si O O O O Si Si O O O O Hf Hf O Hf O O Hf O Hf O O Hf Hf O Hf O Hf O O O O O O Hf O O O O O Hf O Hf O O Hf Hf O O Hf O O O O O O O O O Hf O O O O Hf O O Hf Hf Hf O O Hf O Hf Hf O O O O O Hf O Na Li Li O O Li O O Li Na Li Li", "tags": "100001000111110101000100000111101001000111011101100111001001000100101010111212121111222121222211111122111121212122212122121122121111222222221122111111111111", "positions_angstrom": [[5.429, 4.331, 10.482], [2.27, 1.735, 8.629], [4.449, 5.534, 6.431], [8.019, 7.15, 5.439], [8.524, 3.012, 6.663], [10.204, 5.436, 10.647], [5.318, 6.712, 5.69], [0.569, 9.319, 8.879], [6.514, 10.289, 7.929], [2.78, 0.717, 9.813], [1.932, 8.939, 11.522], [5.816, 8.648, 10.007], [10.191, 2.533, 13.13], [2.793, 2.169, 14.117], [6.81, 8.898, 8.746], [9.472, 1.138, 13.455], [5.598, 1.404, 6.066], [8.33, 9.044, 9.379], [6.651, 0.181, 6.331], [6.735, 7.722, 7.636], [9.37, 0.597, 8.082], [4.531, 8.052, 14.937], [8.494, 4.187, 7.776], [1.124, 5.967, 8.554], [9.398, 8.479, 7.13], [2.342, 7.92, 7.408], [1.857, 1.486, 7.041], [9.583, 3.926, 10.444], [4.031, 1.51, 10.465], [1.362, 8.953, 12.995], [6.667, 3.86, 11.634], [7.057, 4.287, 8.476], [6.747, 6.84, 14.853], [2.818, 5.676, 6.337], [5.484, 4.293, 8.821], [4.264, 5.158, 16.461], [4.62, 2.615, 6.564], [8.17, 0.663, 5.894], [8.886, 5.684, 7.36], [5.107, 8.783, 11.461], [3.074, 1.124, 15.301], [5.72, 7.693, 12.501], [1.88, 10.378, 6.809], [3.517, 8.47, 11.463], [10.312, 2.925, 11.507], [1.17, 6.065, 10.192], [4.791, 5.529, 8.026], [4.475, 4.457, 14.978], [5.344, 10.296, 12.022], [1.972, 9.331, 8.042], [1.638, 6.504, 7.088], [8.022, 3.855, 10.792], [1.284, 2.154, 13.539], [5.402, 7.05, 13.967], [9.27, 1.555, 6.759], [6.573, 7.714, 6.017], [1.188, 7.641, 10.768], [0.367, 1.914, 6.482], [4.869, 4.063, 5.831], [6.177, 2.304, 11.868], [4.868, 2.918, 8.165], [9.285, 6.987, 6.477], [3.149, 9.836, 9.034], [6.989, 4.66, 12.971], [9.59, 3.572, 8.804], [6.321, 9.27, 5.544], [4.899, 1.34, 11.853], [9.541, 9.507, 8.386], [1.848, 0.035, 10.989], [3.066, 2.214, 6.244], [2.354, 5.27, 10.875], [0.346, 6.641, 6.086], [5.219, 4.127, 18.304], [8.238, 4.571, 18.351], [10.111, 0.501, 18.928], [3.122, 0.696, 21.024], [4.88, 2.267, 17.188], [8.372, 9.788, 20.545], [6.272, 8.33, 16.289], [6.621, 7.383, 22.559], [10.024, 1.802, 17.219], [10.086, 7.654, 15.109], [10.038, 5.754, 18.87], [6.699, 1.406, 17.153], [10.122, 5.944, 21.035], [3.118, 4.57, 22.509], [8.375, 3.279, 22.132], [5.734, 3.505, 14.84], [4.873, 8.531, 22.129], [6.764, 4.599, 16.843], [1.373, 7.06, 20.743], [4.871, 1.814, 20.738], [4.872, 7.062, 20.741], [3.12, 9.82, 22.492], [2.372, 8.632, 17.071], [8.566, 9.56, 18.473], [1.159, 3.101, 16.763], [4.963, 7.963, 17.672], [7.981, 7.979, 17.323], [10.318, 8.475, 18.275], [10.12, 7.382, 22.558], [3.122, 5.943, 21.035], [1.141, 0.598, 16.946], [1.23, 4.514, 18.375], [3.831, 1.857, 12.925], [6.882, 2.928, 18.664], [6.621, 5.946, 21.032], [2.87, 1.863, 17.264], [10.126, 2.129, 22.552], [3.064, 3.474, 18.477], [8.372, 8.534, 22.13], [6.568, 5.607, 19.003], [8.377, 4.538, 20.552], [1.376, 1.814, 20.733], [1.368, 9.786, 20.545], [6.222, 10.277, 15.98], [6.624, 9.826, 22.501], [3.058, 0.484, 18.774], [4.877, 9.787, 20.546], [10.127, 4.572, 22.51], [1.382, 9.749, 18.391], [3.122, 2.126, 22.559], [9.116, 5.16, 16.41], [8.207, 2.481, 16.05], [4.868, 4.536, 20.553], [4.871, 3.279, 22.134], [9.629, 3.77, 14.039], [6.622, 4.573, 22.503], [3.289, 6.877, 17.203], [7.669, 4.274, 15.043], [9.975, 6.991, 16.819], [8.655, 0.275, 16.883], [8.371, 7.063, 20.741], [10.124, 0.695, 21.026], [6.622, 2.132, 22.555], [1.372, 8.53, 22.13], [6.622, 0.697, 21.027], [3.124, 7.38, 22.561], [10.121, 9.824, 22.5], [8.373, 1.814, 20.739], [9.89, 3.239, 18.546], [3.067, 3.701, 14.627], [1.375, 3.278, 22.131], [1.372, 4.534, 20.55], [9.895, 7.572, 12.968], [0.346, 4.43, 15.455], [0.524, 0.049, 13.465], [4.485, 5.693, 13.856], [1.355, 5.919, 16.835], [4.916, 9.592, 18.757], [3.001, 5.993, 18.895], [6.728, 0.128, 18.743], [3.172, 9.533, 15.334], [2.652, 6.44, 12.771], [8.336, 0.733, 14.824], [3.469, 3.899, 10.838]]}, "structure_after_r2SCAN": {"cell_angstrom": [10.5, 10.5, 28.0], "elements": "O O Si O O O O O O Si Si O Si Si Si O O O Si O O O Si O O O Si Si O O Si O O O Si O Si O O Si O O O O O Si O Si O Si Si O O Si Si Si O O O O O Si O O O O Si Si O O O O Hf Hf O Hf O O Hf O Hf O O Hf Hf O Hf O Hf O O O O O O Hf O O O O O Hf O Hf O O Hf Hf O O Hf O O O O O O O O O Hf O O O O Hf O O Hf Hf Hf O O Hf O Hf Hf O O O O O Hf O Na Li Li O O Li O O Li Na Li Li", "tags": "100001000111110101000100000111101001000111011101100111001001000100101010111212121111222121222211111122111121212122212122121122121111222222221122111111111111", "positions_angstrom": [[5.44, 4.366, 10.466], [2.27, 1.735, 8.629], [4.449, 5.534, 6.431], [8.019, 7.15, 5.439], [8.524, 3.012, 6.663], [10.239, 5.385, 10.663], [5.318, 6.712, 5.69], [0.569, 9.319, 8.879], [6.514, 10.289, 7.929], [2.799, 0.719, 9.796], [1.89, 9.022, 11.534], [5.79, 8.632, 9.955], [10.108, 2.267, 12.927], [2.697, 1.941, 13.839], [6.81, 8.898, 8.746], [9.406, 0.872, 13.309], [5.598, 1.404, 6.066], [8.332, 9.033, 9.383], [6.651, 0.181, 6.331], [6.735, 7.722, 7.636], [9.37, 0.597, 8.082], [4.057, 7.704, 14.64], [8.494, 4.187, 7.776], [1.124, 5.967, 8.554], [9.398, 8.479, 7.13], [2.342, 7.92, 7.408], [1.857, 1.486, 7.041], [9.605, 3.885, 10.42], [4.198, 1.313, 10.304], [1.524, 9.04, 13.081], [6.661, 3.812, 11.526], [7.057, 4.287, 8.476], [6.411, 6.748, 14.6], [2.818, 5.676, 6.337], [5.484, 4.293, 8.821], [4.111, 5.063, 16.108], [4.62, 2.615, 6.564], [8.17, 0.663, 5.894], [8.886, 5.684, 7.36], [5.016, 8.761, 11.37], [2.927, 0.822, 14.957], [5.5, 7.523, 12.298], [1.88, 10.378, 6.809], [3.431, 8.547, 11.296], [10.256, 2.72, 11.33], [1.144, 6.164, 10.228], [4.791, 5.529, 8.026], [4.33, 4.229, 14.708], [5.384, 10.217, 12.028], [1.972, 9.331, 8.042], [1.638, 6.504, 7.088], [8.047, 3.88, 10.768], [1.191, 1.989, 13.316], [5.078, 6.817, 13.697], [9.27, 1.555, 6.759], [6.573, 7.714, 6.017], [0.976, 7.759, 10.847], [0.367, 1.914, 6.482], [4.869, 4.063, 5.831], [6.237, 2.241, 11.753], [4.868, 2.918, 8.165], [9.285, 6.987, 6.477], [3.149, 9.836, 9.034], [6.866, 4.697, 12.822], [9.59, 3.572, 8.804], [6.321, 9.27, 5.544], [4.954, 1.265, 11.734], [9.541, 9.507, 8.386], [1.814, 0.098, 10.962], [3.066, 2.214, 6.244], [2.353, 5.581, 11.042], [0.346, 6.641, 6.086], [4.986, 4.027, 17.932], [8.013, 4.511, 17.944], [9.853, 0.43, 18.479], [2.847, 0.64, 20.573], [4.616, 2.166, 16.788], [8.096, 9.732, 20.094], [6.002, 8.27, 15.926], [6.345, 7.327, 22.107], [9.755, 1.719, 16.803], [9.946, 7.619, 14.599], [9.81, 5.713, 18.402], [6.428, 1.332, 16.699], [9.846, 5.888, 20.584], [2.842, 4.514, 22.058], [8.1, 3.223, 21.68], [5.597, 3.298, 14.514], [4.598, 8.475, 21.678], [6.579, 4.505, 16.451], [1.098, 7.004, 20.292], [4.595, 1.759, 20.287], [4.597, 7.006, 20.289], [2.844, 9.764, 22.041], [2.014, 8.487, 16.623], [8.296, 9.473, 18.03], [0.903, 2.994, 16.383], [4.661, 7.972, 17.296], [7.718, 7.906, 16.864], [10.038, 8.4, 17.816], [9.845, 7.326, 22.107], [2.847, 5.887, 20.584], [0.836, 0.472, 16.421], [1.01, 4.451, 17.937], [3.81, 1.828, 12.697], [6.632, 2.832, 18.246], [6.346, 5.89, 20.581], [2.617, 1.78, 16.825], [9.85, 2.074, 22.1], [2.819, 3.39, 18.056], [8.097, 8.478, 21.679], [6.299, 5.542, 18.561], [8.102, 4.482, 20.101], [1.101, 1.758, 20.282], [1.092, 9.73, 20.094], [6.039, 10.187, 15.456], [6.349, 9.77, 22.05], [2.766, 0.402, 18.314], [4.602, 9.731, 20.095], [9.851, 4.516, 22.058], [1.096, 9.677, 17.924], [2.846, 2.07, 22.107], [8.921, 5.134, 15.969], [7.999, 2.379, 15.722], [4.592, 4.48, 20.101], [4.596, 3.223, 21.682], [9.482, 3.525, 13.764], [6.347, 4.517, 22.052], [3.072, 6.825, 16.748], [7.54, 4.151, 14.725], [9.815, 6.942, 16.337], [8.421, 0.145, 16.44], [8.095, 7.007, 20.29], [9.848, 0.639, 20.574], [6.346, 2.077, 22.103], [1.097, 8.474, 21.678], [6.346, 0.641, 20.575], [2.849, 7.324, 22.11], [9.846, 9.768, 22.049], [8.098, 1.758, 20.287], [9.64, 3.183, 18.12], [2.93, 3.408, 14.547], [1.099, 3.223, 21.68], [1.097, 4.479, 20.099], [9.549, 7.768, 12.433], [0.16, 4.29, 15.103], [0.332, -0.245, 13.959], [4.252, 5.395, 13.474], [1.143, 5.808, 16.298], [4.594, 9.614, 18.307], [2.698, 5.934, 18.435], [6.443, 0.03, 18.253], [2.745, 9.333, 14.721], [1.898, 6.638, 13.317], [8.039, 0.43, 14.485], [3.894, 4.931, 11.527]]}, "run_times": ["melt and quench of 2 cells with the learned potential PET-MAD, 64 runs (156 atoms): 2,222 to 4,991 s each on 4 vCPUs (AMD EPYC, Intel Xeon).", "r²SCAN relaxation, 127 runs (156 atoms): 95 to 758 s each on 16 vCPUs (AMD EPYC, Intel Xeon).", "HSE06 single point, 4 runs (156 atoms): 324 to 595 s each on 16 vCPUs (AMD EPYC, Intel Xeon)."]}